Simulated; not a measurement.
{"material": "AlN with Sr on 16.7% of the cation sites and Hf on 16.7% of the cation sites, stress-free", "series": ["AlN with 8 X on cation sites and 8 Hf on cation sites, in a cell of 48 formula units, stress-free: the element X changes", "AlN with 8 Sr on cation sites and 8 X on cation sites, in a cell of 48 formula units, stress-free: the element X changes", "AlN with n Sr on cation sites and n Hf on cation sites, in a cell of 48 formula units, stress-free: the number n changes"], "method": "Plane-wave PAW DFT in our DFT code, with static nuclei, in a neutral periodic cell of 48 formula units, Al32Sr8Hf8N48. Structures were searched with the learned potential PET-MAD, which also proposed the steps, and relaxed on r²SCAN+rVV10's forces at the k-point (¼, ¼, ¼). Values in r²SCAN, PBEsol and LDA are each relaxed again in that functional, on its own lattice, and HSE06's are single points on the r²SCAN+rVV10 structures. Energies, gaps and charges are taken on four k-points that include Γ, after a search for lower electronic states, which also tries spin in the main method, and in the others if the gap is narrow. A gap is between the last filled and the first empty level there, a defect's included. The smooth cutoff is centred at 570 eV, or 510 eV in HSE06. The cell's size and c/a are free, and it keeps its hexagonal or cubic shape. The cations are in one fixed quasi-random arrangement. Coordinations are Hoppe's effective ones, with their weighted bond lengths. Rock salt and zinc blende have a quasi-random arrangement of their own. Two cells' levels are lined up by the mean electrostatic potential at their N atoms. There is no vibrational, surface or interface energy.", "known_errors": ["The checks against measurements give mean differences, for r²SCAN+rVV10 unless another method is named. Our marks were set beforehand. A value's is in brackets, and changes between compositions or stresses have to be within 50% of their size, with 80% going the right way.", "The lattice constant a, against AlScN and GaScN films: 0.8% off on 13 values (mark 1%); the changes are 31% off; 9 of 9 go the right way. This met our marks.", "The ratio c/a, against AlScN, AlBN, GaScN and ZnMgO films: 0.9% off on 20 values (mark 1.5%); the changes are 33% off; 12 of 12 go the right way. This met our marks.", "The HSE06 gap, against AlScN, AlBN, AlYN and ZnMgO films: 12% off on 13 values (mark 10%); the changes are 39% off; 7 of 8 go the right way. This missed our marks.", "The dopant's share past which rock salt is lower than wurtzite, against where it first appears in films: 33% off on 4 values (mark 25%). This missed our marks. It's 49% against 35 to 40% in AlScN, 37% against 58% in ZnMgO, and 19% against 30% in AlCrN.", "Other dopants weren't checked, nor the effects of vacancies or strain.", "VASP's r²SCAN+rVV10 differs by 1% on 7 energies (of 339 meV per formula unit on average).", "In undoped crystals, on 33 energies (of 350 meV per formula unit on average), the differences from the RPA are 3% for r²SCAN+rVV10, 5% for r²SCAN, 9% for PBEsol, 6% for LDA and 4% for HSE06.", "A doped cell's stress-free phases are searched twice, the second time harder. So a lower form may remain.", "Another quasi-random arrangement of the dopants changed 36 energies between phases by 5% on average, and 27 meV per formula unit at most."], "phases": {"wurtzite": {"search": "PET-MAD relaxed 27 starts, of which 0 kept this phase, and r²SCAN+rVV10 refined 2.", "not_found": "In r²SCAN+rVV10 it had 1 of its 24 columns turn over. It ended with a mean buckling of 0.59 Å, 0 columns flat, and its atoms 0.24 Å rms sideways from their sites. That end lies at -75.8 meV per formula unit from the zinc blende phase."}, "rock salt": {"search": "PET-MAD relaxed 27 starts, of which 0 kept this phase, and r²SCAN+rVV10 refined 2.", "not_found": "In r²SCAN+rVV10 it distorted past our own limit of 0.40 Å rms. It ended 0.59 Å rms from that lattice's sites. That end lies at +188.4 meV per formula unit from the zinc blende phase."}, "zinc blende": {"search": "PET-MAD relaxed 51 starts, of which 51 kept this phase, and r²SCAN+rVV10 refined 2.", "r²SCAN+rVV10": {"a_A": 4.64, "volume_per_cation_site_A3": 24.98, "by_element": {"Al": {"coordination": 3.9, "bond_A": 1.915, "bader_charge_e": 2.47}, "Hf": {"coordination": 4.0, "bond_A": 2.06, "bader_charge_e": 2.28}, "Sr": {"coordination": 4.0, "bond_A": 2.419, "bader_charge_e": 1.42}, "N": {"coordination": 3.3, "bond_A": 1.945, "bader_charge_e": -2.27}}}, "r²SCAN": {"a_A": 4.65}, "PBEsol": {"a_A": 4.643}, "LDA": {"a_A": 4.604}, "gap_eV": {"r²SCAN+rVV10": 2.17, "r²SCAN": 2.22, "PBEsol": 1.8, "LDA": 1.77, "HSE06": 2.91}}}, "r²SCAN+rVV10_structure_of_the_wurtzite_start's_end": {"cell_A": [[9.946, 0.0, 0.0], [0.0, 11.485, 0.0], [0.0, 0.0, 10.567]], "fractional_positions": {"Al": "0.9990 0.0123 0.9922; 0.1679 0.2441 0.0100; 0.9975 0.1504 0.2430; 0.9933 0.0080 0.5017; 0.1484 0.2535 0.4953; 0.9924 0.1734 0.7444; 0.1483 0.4201 0.6684; 0.9827 0.6754 0.2637; 0.1567 0.9297 0.2595; 0.9771 0.5053 0.5065; 0.9884 0.6686 0.7374; 0.1516 0.9128 0.7493; 0.3283 0.1607 0.2588; 0.5107 0.4080 0.2594; 0.5108 0.2532 0.4888; 0.3348 0.4966 0.0400; 0.5080 0.7298 0.9995; 0.5171 0.9221 0.2690; 0.5217 0.7519 0.5019; 0.5174 0.8949 0.7436; 0.8351 0.2489 0.9821; 0.6737 0.1574 0.2626; 0.6775 0.9981 0.5022; 0.8336 0.2458 0.5013; 0.6707 0.1668 0.7311; 0.8333 0.4144 0.7404; 0.6604 0.4923 0.0001; 0.8351 0.9228 0.2672; 0.6783 0.4991 0.5042; 0.8272 0.7573 0.5120; 0.6737 0.6612 0.7405; 0.8418 0.9307 0.7386", "Sr": "0.1561 0.3973 0.2490; 0.3463 0.9839 0.9948; 0.3451 0.0078 0.5003; 0.3206 0.1575 0.7389; 0.5056 0.4110 0.7574; 0.3339 0.6872 0.7659; 0.6647 0.0094 0.9922; 0.8154 0.7657 0.9776", "Hf": "0.9997 0.4953 0.9862; 0.1475 0.7511 0.0175; 0.1523 0.7551 0.4903; 0.5053 0.2553 0.0173; 0.3422 0.6799 0.2393; 0.3374 0.4971 0.4833; 0.8295 0.4081 0.2451; 0.6756 0.6667 0.2546", "N": "0.9924 0.9942 0.1858; 0.1628 0.2006 0.1814; 0.9923 0.1683 0.4287; 0.1389 0.4259 0.4757; 0.0071 0.0138 0.6809; 0.1262 0.2625 0.6700; 0.0054 0.1782 0.9329; 0.1770 0.4127 0.0045; 0.9653 0.5279 0.1794; 0.1463 0.7565 0.2181; 0.9770 0.6608 0.4435; 0.1319 0.9195 0.4327; 0.9886 0.5054 0.6911; 0.1240 0.7631 0.6752; 0.0184 0.6555 0.9150; 0.1348 0.9058 0.9350; 0.3406 0.9915 0.2404; 0.5091 0.2424 0.2160; 0.3229 0.2192 0.4285; 0.5268 0.4169 0.4404; 0.3338 0.9421 0.7244; 0.5221 0.2277 0.6561; 0.3348 0.1918 0.9592; 0.4905 0.4255 0.9924; 0.3618 0.5051 0.2273; 0.5186 0.7642 0.1871; 0.3466 0.6807 0.4415; 0.5414 0.8998 0.4396; 0.3104 0.4961 0.6669; 0.5383 0.7469 0.6700; 0.3292 0.6633 0.0166; 0.5255 0.8620 0.9149; 0.6747 0.0010 0.2221; 0.8351 0.2373 0.1753; 0.6777 0.1655 0.4392; 0.8339 0.4123 0.4402; 0.6732 0.0005 0.6861; 0.8333 0.2523 0.6829; 0.6686 0.2042 0.9106; 0.8219 0.4121 0.9338; 0.6626 0.4918 0.1883; 0.8365 0.7641 0.2165; 0.6764 0.6608 0.4454; 0.8395 0.9186 0.4527; 0.7014 0.5108 0.6749; 0.8322 0.7559 0.6972; 0.6345 0.6314 0.9214; 0.8605 0.9521 0.9070"}}, "run_times": ["one phase's search with PET-MAD, and its r²SCAN+rVV10 relaxations in our DFT code, 6 runs (96 atoms): 177 to 488 s each on 8 vCPUs (AMD EPYC 9755, Intel Xeon).", "r²SCAN+rVV10 single points in our DFT code, with a search for lower electronic states and Bader charges (96 atoms): 414 s on 8 vCPUs (AMD EPYC 9755).", "the phases, bands and saddle relaxed again in r²SCAN, in our DFT code, with steps from PET-MAD (96 atoms): 88 s on 8 vCPUs (AMD EPYC 9755).", "r²SCAN single points in our DFT code, with a search for lower electronic states (96 atoms): 94 s on 8 vCPUs (AMD EPYC 9755).", "the phases, bands and saddle relaxed again in PBEsol, in our DFT code, with steps from PET-MAD (96 atoms): 61 s on 8 vCPUs (AMD EPYC 9755).", "PBEsol single points in our DFT code, with a search for lower electronic states (96 atoms): 33 s on 8 vCPUs (AMD EPYC 9755).", "the phases, bands and saddle relaxed again in LDA, in our DFT code, with steps from PET-MAD (96 atoms): 44 s on 8 vCPUs (AMD EPYC 9755).", "LDA single points in our DFT code, with a search for lower electronic states (96 atoms): 15 s on 8 vCPUs (AMD EPYC 9755).", "HSE06 single points in our DFT code, with a search for lower electronic states (96 atoms): 13 s on one H100."]}